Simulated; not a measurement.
{"material": "amorphous SiO₂/largely crystalline HfO₂ with an oxide layer of 75% Y and 25% B", "family": "dipole layers between amorphous silica and largely crystalline hafnia", "design": {"dopant": "Y", "codopant": "B", "share": 25}, "added_cations_1e14_per_cm2": {"B": 1.81, "Y": 5.44}, "method": "Learned potentials made this structure. NEP89 quenched the two films, and PET-MAD relaxed them, and then, with every mass set to 25 u, melted the middle of the stack at 5000 K, held it at 3200 K for 4.5 ps, cooled it to 1400 K in 9 ps and then to 100 K, and relaxed it. r²SCAN at 500 eV (PAW, Γ point, dipole correction) then relaxed it for up to 12 steps, towards 0.12 eV/Å. Atoms tagged 0 stayed where the potentials put them, and those tagged 2 moved as one body. The undoped stacks' and crystalline oxides' values were calculated beforehand in the DFT code, with the same PAW files. A threshold shift is the vacuum step of a blank, which is the same stack with a layer of HfO₂, less this stack's.", "check_against_measurements": "This method missed its check: for six elements, differences between mean shifts were 0.32 V off, where 0.25 was allowed and predicting no change gives 0.44. That supports a large change's direction, and not its size. The other quantities are unchecked. No measured shift was compared for B. Measured with Y alone, in other stacks: −0.14 V for 0.1 nm of its oxide, and −0.22 V for 0.7 nm (Zheng et al., IEEE Transactions on Electron Devices, 2022).", "limits": "There is no silicon channel, gate metal or fixed charge, and the layer was put at the interface by hand. The potentials have no explicit long-range electrostatics. PET-MAD's energies favour large dipoles more than r²SCAN's do, so it probably exaggerates differences between layers. The slab's free faces can set its gap. The melt's height is fixed by an assumed volume for each oxide, which the added thickness mostly repeats.", "note": "This is one small glass. Its step scatters from glass to glass by 0.6 to 1.2 V, depending on the layer, so only the mean of many is a prediction. A state's shares are as the DFT code divides it among the atoms, and another division would give other shares.", "zero_of_the_shifts": "The blank only adds HfO₂ to HfO₂, which should shift nothing, yet its vacuum step lies 0.26 ± 0.05 V from that of the stack with no layer, for an unknown cause. So the zero of these shifts is unsure by about that much, and those from the blank were mostly more negative than the measured ones.", "threshold_shift_of_all_cells_V": {"mean": -0.289, "standard_error": 0.069, "cells": 127, "mean_from_the_stack_with_no_layer": -0.021}, "r2SCAN": {"vacuum_step_hafnia_less_silica_eV": -0.861, "slab_gap_eV": 4.095, "highest_filled_state_shares": {"O": 0.94, "Si": 0.02, "Hf": 0.01, "B": 0.02, "Y": 0.01}, "lowest_empty_state_shares": {"O": 0.4, "Si": 0.0, "Hf": 0.59, "B": 0.0, "Y": 0.0}, "threshold_shift_V": -0.522, "largest_force_left_eV_per_angstrom": 1.036, "dopants": {"B": {"effective_coordination_number": 2.99, "oxygen_bond_angstrom": 1.384, "share_of_its_oxygens_on_Si": 0.17, "share_of_its_oxygens_on_Hf": 0.33}, "Y": {"effective_coordination_number": 5.56, "oxygen_bond_angstrom": 2.28, "share_of_its_oxygens_on_Si": 0.46, "share_of_its_oxygens_on_Hf": 0.43}}, "Si_O_Si_bridges": 43, "oxygens_on_one_Si": 10, "O_O_bonds": 0}, "structure_from_the_learned_potentials": {"cell_angstrom": [10.5, 10.5, 29.0], "elements": "O O O O O O O O Si O Si O O O Si O Si O O Si O Si O O Si Si Si O O O Si O O O Si O Si O O O Si O O O O O O O O Si Si Si Si O Si O O O O Si O O Si O Si O Si O O O Si Si Hf O O Hf Hf O O O O Hf O O O O O Hf O Hf O O O O Hf O O Hf O Hf O Hf O O O O O O Hf O O O O Hf Hf Hf O Hf O O Hf O O O Hf O Hf O O O Hf Hf O O Hf O Hf O O O Hf O Hf O B O O B O Y Y O O O O Y O O Y Y O Y O O", "tags": "00101010110110110010100000011110010101010110100010100010111100111010101121212222121221211112112121121212221122221211212211212212212211211112121111111111111111111111", "positions_angstrom": [[5.346, 7.885, 5.478], [6.791, 5.822, 5.879], [8.076, 9.967, 10.334], [0.037, 2.566, 6.694], [9.102, 1.861, 13.922], [3.437, 4.273, 8.113], [10.063, 4.254, 13.979], [1.665, 0.792, 5.726], [1.507, 9.355, 12.955], [8.026, 2.076, 10.161], [1.586, 2.216, 6.488], [8.239, 3.749, 12.199], [3.227, 6.116, 11.015], [2.336, 8.826, 7.224], [7.414, 0.705, 9.533], [1.745, 3.61, 9.922], [7.77, 0.373, 6.327], [4.191, 5.452, 5.854], [5.022, 4.402, 16.333], [1.474, 7.513, 7.701], [5.884, 2.947, 11.383], [8.383, 5.905, 6.148], [7.542, 0.557, 7.922], [5.347, 9.317, 7.674], [9.937, 8.491, 5.938], [5.214, 8.133, 8.789], [2.143, 9.734, 5.863], [0.617, 5.459, 11.854], [8.259, 8.091, 12.079], [3.926, 8.324, 9.741], [9.055, 8.155, 13.484], [5.153, 6.782, 7.874], [8.458, 3.424, 8.013], [4.294, 1.058, 12.222], [2.932, 2.97, 8.928], [5.851, 0.673, 9.964], [5.375, 6.476, 6.277], [5.995, 9.213, 12.077], [8.534, 5.994, 7.773], [2.09, 8.47, 11.661], [9.028, 3.075, 6.515], [9.162, 4.214, 19.754], [7.303, 4.674, 9.938], [8.937, 9.77, 6.028], [9.388, 6.567, 13.803], [9.098, 7.178, 5.401], [3.725, 9.862, 5.422], [1.899, 6.135, 6.921], [9.895, 4.726, 9.743], [8.52, 4.809, 8.884], [7.169, 8.821, 11.074], [2.922, 4.879, 6.682], [5.168, 9.394, 6.046], [10.449, 7.977, 7.392], [7.21, 9.303, 15.997], [0.84, 8.941, 5.159], [6.511, 8.015, 9.788], [0.173, 2.942, 11.831], [10.485, 8.863, 13.361], [0.514, 4.193, 10.785], [6.382, 10.398, 5.613], [2.355, 1.893, 7.874], [2.693, 7.553, 10.472], [3.913, 2.257, 9.908], [7.354, 3.358, 10.918], [8.192, 1.866, 5.819], [4.996, 1.65, 10.936], [2.261, 3.598, 5.89], [1.613, 7.276, 9.289], [8.988, 4.465, 5.664], [0.242, 5.638, 13.43], [9.482, 3.066, 12.99], [3.932, 2.35, 23.416], [1.431, 5.862, 18.282], [2.643, 4.103, 23.786], [5.385, 7.317, 17.297], [1.267, 4.102, 22.316], [0.144, 9.353, 22.019], [7.924, 5.846, 21.825], [7.919, 9.347, 21.825], [3.937, 3.775, 19.44], [3.929, 9.35, 23.416], [6.404, 6.194, 15.58], [5.398, 5.851, 22.018], [5.083, 7.6, 23.837], [6.671, 4.192, 20.186], [2.67, 9.351, 21.833], [5.58, 4.232, 18.381], [1.476, 9.036, 17.907], [0.128, 4.246, 18.4], [2.26, 3.413, 14.995], [7.888, 7.599, 23.777], [7.178, 0.524, 20.074], [3.806, 7.228, 16.08], [1.266, 7.603, 22.318], [6.705, 7.591, 20.143], [2.638, 0.601, 23.788], [3.041, 9.628, 19.565], [2.67, 0.665, 17.966], [3.934, 5.85, 23.414], [9.48, 1.853, 18.601], [6.518, 4.102, 22.311], [4.038, 0.694, 20.136], [10.329, 7.603, 23.841], [5.085, 4.101, 23.838], [2.64, 7.603, 23.789], [0.343, 1.023, 16.326], [1.506, 4.085, 20.238], [9.177, 9.35, 23.409], [2.674, 5.854, 21.832], [0.147, 2.353, 22.02], [5.393, 9.353, 22.021], [1.82, 7.604, 20.142], [9.179, 2.352, 23.409], [2.083, 1.987, 16.267], [0.386, 0.458, 18.254], [5.08, 0.602, 23.84], [2.768, 2.177, 19.726], [7.887, 0.603, 23.774], [10.327, 0.602, 23.838], [0.266, 7.635, 18.756], [4.418, 6.114, 18.672], [7.89, 4.104, 23.786], [1.559, 2.812, 18.106], [6.51, 0.602, 22.308], [7.921, 2.36, 21.826], [7.85, 9.167, 19.619], [0.15, 5.854, 22.025], [10.332, 4.1, 23.84], [1.327, 0.562, 20.133], [1.264, 0.602, 22.316], [9.179, 5.85, 23.412], [9.58, 9.472, 18.571], [6.801, 2.692, 18.047], [6.513, 7.602, 22.308], [7.639, 0.292, 16.203], [2.803, 5.659, 19.735], [9.772, 3.95, 16.68], [9.283, 7.579, 20.136], [2.672, 2.348, 21.834], [8.055, 5.954, 19.692], [5.395, 2.353, 22.02], [7.903, 2.423, 19.662], [9.471, 6.252, 17.964], [6.211, 4.83, 15.735], [4.283, 6.458, 13.128], [4.313, 8.836, 18.264], [3.636, 5.603, 12.23], [2.585, 8.951, 14.13], [8.677, 5.687, 15.872], [8.61, 2.136, 16.0], [6.866, 5.775, 18.039], [8.195, 8.523, 14.86], [3.216, 0.837, 15.209], [7.197, 8.531, 17.505], [3.1, 9.382, 16.286], [7.275, 4.016, 15.5], [1.371, 6.18, 14.38], [2.668, 2.108, 13.094], [4.702, 8.54, 13.54], [1.471, 0.416, 12.706], [3.276, 5.386, 14.877], [3.335, 4.368, 12.705], [5.644, 9.002, 15.569]]}, "structure_after_r2SCAN": {"cell_angstrom": [10.5, 10.5, 29.0], "elements": "O O O O O O O O Si O Si O O O Si O Si O O Si O Si O O Si Si Si O O O Si O O O Si O Si O O O Si O O O O O O O O Si Si Si Si O Si O O O O Si O O Si O Si O Si O O O Si Si Hf O O Hf Hf O O O O Hf O O O O O Hf O Hf O O O O Hf O O Hf O Hf O Hf O O O O O O Hf O O O O Hf Hf Hf O Hf O O Hf O O O Hf O Hf O O O Hf Hf O O Hf O Hf O O O Hf O Hf O B O O B O Y Y O O O O Y O O Y Y O Y O O", "tags": "00101010110110110010100000011110010101010110100010100010111100111010101121212222121221211112112121121212221122221211212211212212212211211112121111111111111111111111", "positions_angstrom": [[5.346, 7.885, 5.478], [6.791, 5.822, 5.879], [8.178, 9.857, 10.246], [0.037, 2.566, 6.694], [9.14, 1.499, 13.559], [3.437, 4.273, 8.113], [10.111, 3.983, 13.825], [1.665, 0.792, 5.726], [1.403, 9.302, 13.002], [8.049, 1.991, 10.148], [1.586, 2.216, 6.488], [8.231, 3.659, 12.156], [3.223, 6.296, 10.917], [2.336, 8.826, 7.224], [7.476, 0.609, 9.519], [1.79, 3.527, 9.991], [7.77, 0.373, 6.327], [4.191, 5.452, 5.854], [5.128, 3.616, 15.989], [1.474, 7.513, 7.701], [5.897, 2.737, 11.374], [8.383, 5.905, 6.148], [7.542, 0.557, 7.922], [5.347, 9.317, 7.674], [9.937, 8.491, 5.938], [5.214, 8.133, 8.789], [2.143, 9.734, 5.863], [0.769, 5.3, 11.835], [8.303, 7.704, 11.802], [3.926, 8.472, 9.7], [9.064, 7.861, 13.229], [5.153, 6.782, 7.874], [8.458, 3.424, 8.013], [4.232, 0.767, 12.065], [2.932, 2.97, 8.928], [5.885, 0.547, 9.87], [5.375, 6.476, 6.277], [6.248, 9.283, 12.045], [8.534, 5.994, 7.773], [2.096, 8.746, 11.549], [9.028, 3.075, 6.515], [9.412, 3.352, 19.303], [7.305, 4.594, 9.935], [8.937, 9.77, 6.028], [9.622, 6.373, 13.69], [9.098, 7.178, 5.401], [3.725, 9.862, 5.422], [1.899, 6.135, 6.921], [9.937, 4.774, 9.679], [8.52, 4.809, 8.884], [7.278, 8.692, 10.989], [2.922, 4.879, 6.682], [5.168, 9.394, 6.046], [10.449, 7.977, 7.392], [7.122, 8.683, 15.696], [0.84, 8.941, 5.159], [6.506, 7.952, 9.748], [0.118, 2.814, 11.614], [10.334, 8.864, 13.021], [0.484, 4.162, 10.713], [6.382, 10.398, 5.613], [2.355, 1.893, 7.874], [2.68, 7.725, 10.431], [3.87, 2.199, 9.961], [7.334, 3.257, 10.891], [8.192, 1.866, 5.819], [5.029, 1.45, 10.875], [2.261, 3.598, 5.89], [1.585, 7.356, 9.289], [8.988, 4.465, 5.664], [0.4, 5.375, 13.42], [9.46, 2.839, 12.832], [4.118, 1.461, 22.949], [1.614, 4.966, 17.837], [2.828, 3.214, 23.319], [5.576, 6.483, 17.129], [1.452, 3.213, 21.849], [0.33, 8.464, 21.552], [8.11, 4.956, 21.358], [8.104, 8.458, 21.358], [4.136, 2.877, 19.0], [4.114, 8.461, 22.949], [6.418, 5.456, 15.211], [5.583, 4.962, 21.551], [5.268, 6.711, 23.37], [6.899, 3.305, 19.737], [2.856, 8.462, 21.366], [5.772, 3.356, 17.978], [1.697, 8.165, 17.594], [0.342, 3.304, 17.856], [2.626, 2.712, 14.356], [8.074, 6.71, 23.31], [7.451, -0.324, 19.588], [3.909, 6.414, 16.115], [1.451, 6.714, 21.85], [6.916, 6.714, 19.65], [2.823, -0.288, 23.32], [3.198, 8.803, 19.234], [2.784, -0.205, 17.589], [4.12, 4.961, 22.947], [9.809, 1.113, 18.104], [6.703, 3.213, 21.844], [4.196, -0.112, 19.715], [10.515, 6.714, 23.374], [5.27, 3.212, 23.371], [2.826, 6.714, 23.322], [0.646, 0.063, 15.8], [1.681, 3.113, 19.729], [9.363, 8.461, 22.941], [2.86, 4.965, 21.365], [0.332, 1.464, 21.553], [5.579, 8.464, 21.554], [1.977, 6.672, 19.728], [9.364, 1.462, 22.942], [2.363, 1.078, 15.473], [0.609, -0.427, 17.706], [5.266, -0.287, 23.373], [2.903, 1.316, 19.179], [8.073, -0.286, 23.306], [10.513, -0.288, 23.37], [0.468, 6.751, 18.337], [4.697, 5.218, 18.454], [8.076, 3.215, 23.319], [1.946, 2.093, 17.306], [6.696, -0.287, 21.841], [8.106, 1.47, 21.358], [8.07, 8.309, 19.142], [0.335, 4.964, 21.558], [10.517, 3.211, 23.372], [1.458, -0.259, 19.687], [1.449, -0.287, 21.848], [9.364, 4.96, 22.944], [9.779, 8.601, 18.089], [7.116, 1.924, 17.58], [6.698, 6.713, 21.84], [7.558, -0.355, 16.053], [2.968, 4.734, 19.283], [9.786, 3.16, 16.235], [9.489, 6.72, 19.712], [2.858, 1.459, 21.367], [8.292, 5.071, 19.256], [5.58, 1.464, 21.553], [8.188, 1.578, 19.204], [9.657, 5.39, 17.554], [6.271, 4.086, 15.337], [4.207, 6.8, 13.048], [4.567, 8.013, 18.076], [3.738, 5.886, 12.143], [2.303, 8.542, 14.111], [8.691, 4.986, 15.592], [8.545, 1.438, 15.649], [7.095, 4.902, 17.598], [8.11, 8.155, 14.495], [3.876, -0.048, 15.078], [7.322, 7.741, 17.086], [3.336, 8.525, 16.105], [7.335, 3.296, 15.031], [1.537, 5.651, 14.459], [2.558, 2.293, 12.274], [4.531, 9.175, 13.251], [1.651, 0.433, 13.103], [3.572, 4.922, 14.612], [3.626, 4.518, 12.451], [5.579, 8.404, 15.26]]}, "run_times": ["melt and quench of 2 cells with the learned potential PET-MAD, 64 runs (164 atoms): 1,966 to 5,581 s each on 4 vCPUs (AMD EPYC, Intel Xeon).", "r²SCAN relaxation, 127 runs (164 atoms): 121 to 955 s each on 16 vCPUs (AMD EPYC, Intel Xeon).", "HSE06 single point, 4 runs (164 atoms): 541 to 671 s each on 16 vCPUs (AMD EPYC)."]}